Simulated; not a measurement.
{"subject": "Diffusion of one Au adatom on monolayer 1T-PtSe₂", "series": ["Adatoms on monolayer 1T-PtSe₂, in which the adatom changes", "Au adatoms on free-standing monolayers, in which the monolayer changes"], "substrate": "The cell has Pt₁₆Se₃₂ and one adatom, in 14.74 × 14.74 Å at 60°, and is 18.2 Å high. The sheet is free-standing, with no atom held, and its unstrained r²SCAN+rVV10 lattice constant is 3.684 Å. The clean slab was relaxed in each semilocal method, also from one random shake, which found nothing lower by over 0.02 eV.", "method": {"r²SCAN+rVV10": "Plane-wave PAW in the DFT code, with a cutoff of 570 eV (the middle of a smooth one), 2 × 2 k-points centred on Γ, Gaussian smearing of 0.01 eV extrapolated to zero, and a dipole correction. Spin is collinear, with a free moment. Each site and saddle is converged to 0.03 eV/Å on DFT's own forces, and each saddle's DFT curvature along its path is negative or nearly zero, unless a doubt says otherwise. Forces had an SCF tolerance of 1e-6 eV an atom, which is looser than the default. Each energy had the default, and the program's search for lower electronic states.", "rev-vdW-DF2": "Converged in the same way at its own lattice constant (+0.9%), with a cutoff of 420 eV. Its points began at r²SCAN+rVV10's, and it had no search of its own for other sites or paths.", "PBEsol": "Converged in the same way at its own lattice constant (+0.4%), with a cutoff of 420 eV. Its points began at r²SCAN+rVV10's, and it had no search of its own for other sites or paths.", "HSE06+D3(BJ)": "Single points on r²SCAN+rVV10's structures, at 420 eV, with the search for lower electronic states. D3 has its published weights, under which its coefficients can jump along a path, so the barriers are HSE06's without it. Only each route's highest saddle was repeated.", "search": "The learned potential PET-MAD-S v1.6.0, corrected to this case's 17 r²SCAN+rVV10 points, proposed the structures. From 8 unlike places it found 1 site and traced 1 path between sites. Exchange with the surface's atoms isn't covered. Every energy here is DFT's, but which sites a saddle joins, and the stability of each point in other directions, rest on that corrected potential.", "left_out": "The energies have no zero-point or thermal part, and no spin–orbit coupling. The cell is neutral, and the surface has no defects but those named."}, "known_errors": ["Against 87 measured barriers on flat faces, mostly of metals, r²SCAN+rVV10's median error is 26% (0.08 eV), more often too high than too low, which misses our mark of 20%. Between cases that share an adatom or a substrate and differ by over 0.1 eV, it has the right order in 169 of 186 pairs, with a mean error of 47% of the mean difference. The measurements have errors too, and those of different laboratories sometimes differ severalfold. Only 9 of them aren't on metals (Ge(001), Si(001), TiO2(110), graphene), and there the median error is 31% (0.09 eV), or 26% in PBEsol.", "Against 26 measured adsorption energies of metal atoms, nearly all on metals, r²SCAN+rVV10's median error is 26% (0.53 eV; always guessing the measured median gives 15%), and it binds too strongly in 21. That misses our mark of 10%.", "A harder search from other starts, begun on another potential, was made for 10 random cases of this sort. It changed 1 of 8 barriers by over 0.03 eV (+0.03 eV), and 1 more had a value in only one of the searches. Rearranged structures are only met by chance, and it met one over 0.1 eV below the usual search's lowest in none of those cases. In one its lowest site was 0.4 eV (15%) higher.", "In 5 random cases on sheets, a wider cell changed barriers by a mean of 0.01 eV (2% of their mean size) and at most 0.02 eV, and adsorption energies by a mean of 0.03 eV (1% of their mean size) and at most 0.08 eV. In 1 case the larger cell gave no barrier."], "meanings": "An adsorption energy is from the clean slab and the free atom, and is negative where the atom binds. A barrier for hopping is the highest saddle on the lowest route that was found from the adatom's lowest site to a copy of it, less that site's energy. A structure counts as rearranged, and not as a site, if an atom of the slab has left its place, or if the adatom lies over 2 Å below where it would touch the slab from above (by covalent radii).", "doubts": ["Some of these results are doubtful; see the notes after them."], "energies_eV": {"barrier for hopping, in the easiest direction": {"r²SCAN+rVV10": 0.222, "rev-vdW-DF2": 0.177, "PBEsol": 0.176, "HSE06": 0.199}, "adsorption energy": {"r²SCAN+rVV10": -1.552, "rev-vdW-DF2": -1.469, "PBEsol": -1.696, "HSE06+D3(BJ)": -1.388}}, "agreement_between_methods": ["The barrier for hopping spans 0.046 eV among these 4 methods, or 24% of their mean size.", "The adsorption energy spans 0.308 eV among these 4 methods, or 20% of their mean size.", "They agree on the sign of each energy that more than one of them gives."], "rates_per_second": {"about": "At 25, 100, 250 and 400 °C, for crossing one copy of that saddle from the site that its barrier counts from, by transition-state theory with no tunnelling or recrossing. Every method takes r²SCAN+rVV10's prefactors, which treat the adatom alone, on a held slab, as a quantum harmonic oscillator. The prefactors haven't been checked against measurements, and an error of 0.1 eV in a barrier changes a rate 49-fold at 25 °C and 5.6-fold at 400 °C.", "hopping, in the easiest direction": {"prefactor": "1.1e12, 1.1e12, 1.1e12, 1.1e12 (from vibrations of 0.8, 0.9 and 2.2 THz at the site, and 0.7 and 2.1 THz across the saddle)", "r²SCAN+rVV10": "1.9e8, 1.1e9, 7.9e9, 2.4e10", "rev-vdW-DF2": "1.1e9, 4.4e9, 2.1e10, 5.1e10", "PBEsol": "1.1e9, 4.5e9, 2.2e10, 5.2e10", "HSE06": "4.7e8, 2.2e9, 1.3e10, 3.5e10", "fastest_over_slowest": "6, 4.2, 2.8, 2.2"}}, "routes_in_r²SCAN+rVV10": {"barrier for hopping, in the easiest direction": "Routes of this height span the whole plane. On the corrected potential one of them has 1 move, of 3.7 Å, and advances by (-1.8, -3.2) Å."}, "sites_and_saddles_in_r²SCAN+rVV10": {"lowest site": {"place": "the site above a chalcogen of the lower plane", "nearest_neighbours_A": "2 Se at 2.69, 1 Se at 2.70", "height_over_the_clean_slab's_outermost_atom_A": 1.72, "most_displaced_atom_of_the_slab": "Se, by 0.07 Å", "adatom's_Bader_charge_e": 0.0, "adatom's_Hirshfeld_moment_muB": 0.13, "cell's_moment_muB": 0.5, "atoms_around_the_adatom_A": "Au 0.00 0.00 0.00; Se -0.01 2.10 -1.67; Se 1.82 -1.06 -1.67; Se -1.84 -1.06 -1.67; Pt 1.84 1.06 -3.01; Pt -1.85 1.06 -3.01; Pt -0.01 -2.14 -3.01"}, "saddle of the hop": {"energy_over_the_lowest_site_eV": 0.222, "place": "the site above Pt", "nearest_neighbours_A": "1 Se at 2.69, 2 Se at 2.73, 1 Pt at 3.12", "height_over_the_clean_slab's_outermost_atom_A": 1.72, "most_displaced_atom_of_the_slab": "Pt, by 0.07 Å", "adatom's_Bader_charge_e": -0.01, "adatom's_Hirshfeld_moment_muB": 0.19, "cell's_moment_muB": 0.5, "adatom's_rough_share_of_the_motion_along_the_path": 0.94, "atoms_around_the_adatom_A": "Au 0.00 0.00 0.00; Se 1.79 1.03 -1.72; Se -1.86 1.03 -1.72; Se -0.04 -2.13 -1.72; Pt -0.03 -0.02 -3.12; Se -0.04 4.25 -1.71; Se 3.67 -2.16 -1.71"}}, "clean_surface": {"band_edges_on_a_Γ_centred_3x3_mesh_from_the_vacuum_eV": {"r²SCAN+rVV10": [-5.95, -4.36], "HSE06+D3(BJ)": [-6.08, -4.12]}, "the_same_at_the_k_points_of_the_adatom's_runs,_which_can_miss_the_edges": {"r²SCAN+rVV10": [-5.95, -4.35], "HSE06+D3(BJ)": [-6.08, -4.12]}}, "free_atom": {"moment_muB": {"r²SCAN+rVV10": 1.0, "rev-vdW-DF2": 1.0, "PBEsol": 1.0, "HSE06+D3(BJ)": 1.0}}, "notes_on_the_results": {"doubts": ["In r²SCAN+rVV10 the lowest site and saddle of the hop have partly filled or nearly touching levels, so the energy and moment there may depend on the cell and the k-mesh, and no polaron was sought.", "For the lowest site, the program warned in HSE06+D3(BJ) that the state's uneven filling of the k-points may be an artefact of exact exchange.", "For the saddle of the hop, the program warned in HSE06+D3(BJ) of unstable filling.", "In HSE06+D3(BJ) the lowest site and saddle of the hop have partly filled or nearly touching levels, so the energy and moment there may depend on the cell and the k-mesh, and no polaron was sought."]}, "run_times": ["r²SCAN+rVV10 scan of a sheet's lattice constant in the DFT code (3 atoms): 21 s on 8 vCPUs (AMD EPYC).", "r²SCAN+rVV10 relaxation of a clean slab (48 atoms): 189 s on 16 vCPUs (AMD EPYC).", "search for sites and paths on the learned potential PET-MAD-S v1.6.0 (49 atoms): 55 s on 8 vCPUs (AMD EPYC).", "r²SCAN+rVV10 single points that steer the search in the DFT code, 5 runs (49 atoms): 10 to 18 s each on one H100.", "search for sites and paths on the learned potential PET-MAD-S v1.6.0, corrected to the DFT points so far, 2 runs (49 atoms): 109 to 142 s each on 8 vCPUs (Intel Xeon).", "r²SCAN+rVV10 points that settle a minimum, and its search for lower states, in the DFT code (49 atoms): 37 s on one H100.", "r²SCAN+rVV10 points that settle a saddle, and its search for lower states, in the DFT code (49 atoms): 72 s on one H100.", "r²SCAN+rVV10 single point of a clean slab, with the search for lower states, in the DFT code (48 atoms): 529 s on 16 vCPUs (Intel Xeon).", "r²SCAN+rVV10 states of a free atom in the DFT code (1 atoms): 41 s on 8 vCPUs (AMD EPYC).", "r²SCAN+rVV10 single point of a clean slab, for its band edges, in the DFT code (48 atoms): 19 s on 32 vCPUs (Intel Xeon).", "r²SCAN+rVV10 single points for the adatom's vibrations in the DFT code, 2 runs (49 atoms): 28 to 31 s each on one H100.", "rev-vdW-DF2 scan of a sheet's lattice constant in the DFT code (3 atoms): 20 s on 8 vCPUs (AMD EPYC).", "rev-vdW-DF2 relaxation of a clean slab, 2 runs (48 atoms): 35 to 145 s each on 16 vCPUs (Intel Xeon, Intel Xeon Platinum 8488C).", "rev-vdW-DF2 single point of a clean slab, with the search for lower states, in the DFT code (48 atoms): 95 s on 16 vCPUs (Intel Xeon).", "rev-vdW-DF2 states of a free atom in the DFT code (1 atoms): 17 s on 8 vCPUs (AMD EPYC).", "rev-vdW-DF2 points that settle a minimum, and its search for lower states, in the DFT code (49 atoms): 25 s on one H100.", "rev-vdW-DF2 points that settle a saddle, and its search for lower states, in the DFT code (49 atoms): 44 s on one H100.", "PBEsol scan of a sheet's lattice constant in the DFT code (3 atoms): 13 s on 8 vCPUs (AMD EPYC).", "PBEsol relaxation of a clean slab, 2 runs (48 atoms): 21 to 378 s each on 16 vCPUs (AMD EPYC, Intel Xeon).", "PBEsol single point of a clean slab, with the search for lower states, in the DFT code (48 atoms): 104 s on 16 vCPUs (Intel Xeon).", "PBEsol states of a free atom in the DFT code (1 atoms): 10 s on 8 vCPUs (AMD EPYC).", "PBEsol points that settle a minimum, and its search for lower states, in the DFT code (49 atoms): 21 s on one H100.", "PBEsol points that settle a saddle, and its search for lower states, in the DFT code (49 atoms): 36 s on one H100.", "HSE06+D3(BJ) single point of a clean slab, with the search for lower states, in the DFT code (48 atoms): 36 s on one H100.", "HSE06+D3(BJ) states of a free atom in the DFT code (1 atoms): 19 s on 8 vCPUs (AMD EPYC).", "HSE06+D3(BJ) single point of a clean slab, for its band edges, in the DFT code (48 atoms): 9 s on one H100.", "HSE06+D3(BJ) single points, with the search for lower states, in the DFT code (49 atoms): 67 s on one H100."]}